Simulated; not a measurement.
{"formula": "TaBO4", "space_group": "I4_1/amd", "property": "vacancy", "of": {"defect": "O vacancy", "charge": 0}, "method": {"name": "r²SCAN supercell, relaxed in a fixed cell", "program": "dft", "known_error": "In 25 pure metals the vacancy's energy was 0.3 eV from the measured one on average and up to 1.1 eV off, and O's in twelve oxides 0.8 eV and up to 1.9; no alloy or metallic compound was checked, and of magnetic compounds only two oxides, whose O vacancies were 0.3 and 0.9 eV too high."}, "notes": ["It is in a supercell of 96 atoms that repeats every 10.4 Å.", "In the compound the chemical potential of O is at most its element's, and wherever it is lower, the vacancy costs less by as much.", "Only the neutral defect was calculated, though in a crystal with a gap a charged one may cost less.", "The values leave out spin–orbit coupling.", "The remaining notes are on the crystal's structure and ground state.", "In a wide-gap oxide of Ti, V, Nb, Ta, Mo or W, the gap in r²SCAN is typically 0 to 15% below the measured edge of absorption, by our tests."], "structure": {"origin_choice": 2, "cell": {"a": 6.223, "c": 5.481}, "sites": [["Ta", "4a", 0, 0.75, 0.125], ["B", "4b", 0, 0.25, 0.375], ["O", "16h", 0, 0.0715, 0.1997]], "relaxed_in": "r²SCAN", "starting_structure": "a measured one from the Crystallography Open Database"}, "values": {"formation_energy_with_its_atom_put_in_its_element_eV": 6.06, "the_same_with_no_atom_moved_eV": 6.23, "element_as": "O₂ molecules", "change_of_net_moment_muB": 0.0}, "ground_state": {"method": "r²SCAN", "program": "dft", "energy_above_hull_meV_per_atom": 0, "magnetic_order": "none"}, "notes_on_the_results": {"notes": ["Relaxing moves the nearest atom, B, by 0.04 Å outwards.", "The crystal's gap in r²SCAN is 4.04 eV, and the vacancy leaves 2.0 electrons in it, about 2.3 eV above the valence band.", "A learned potential (PET-OMat) gave DFT its first guess, and found no other low minimum by pushing the atoms around this vacancy."]}, "run_times": {"this_property": ["The learned potential PET-OMat, relaxations of a supercell with a vacancy (95 atoms, 1 defect position): 71 s on 16 vCPUs (AMD EPYC).", "r²SCAN relaxation in a fixed cell, 2 runs (2×2×2 k-mesh): 20 s (96 atoms, 5 steps) and 28 s (95 atoms, 9 steps) on 16 vCPUs (AMD EPYC).", "r²SCAN single point, 4 runs (95 atoms): from 11 s (2×2×2 k-mesh) to 39 s (3×3×3 k-mesh) on 16 vCPUs (AMD EPYC), summing to 1.9 min.", "r²SCAN single point (12 atoms, 6×6×6 k-mesh): 6 s on 4 vCPUs (AMD EPYC).", "Together these used 62 vCPU-minutes.", "Its runs, timed or not, include those on the perfect crystal, but not any shared ones behind its element's energy."]}}